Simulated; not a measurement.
{"formula": "AgCu2F6", "space_group": "C2/m", "property": "relaxed structure and formation energy", "method": {"name": "r²SCAN+U (U = 3 eV on Cu)", "program": "dft", "known_error": "On oxides, oxysalts and halides of mono- and divalent Cu in our tests, each left out of the fit of its elements' energies, it missed measured formation enthalpies by 0.02 eV per atom on average. Its competing phases and elements may have used one too. Put on one zero, their energies agreed within 0.13 meV per atom in nine of ten, but about one magnetic run in fifty ended in another state."}, "notes": ["A learned potential took the relaxation's first steps, and DFT finished it. No distortion of lower symmetry was looked for, except any that an order of spins or orbitals brings, so the crystal may be unstable against one.", "The hull is built from a list of measured and predicted phases of these elements, in the same method. Most of those were relaxed by a learned potential and then loosely by DFT, which in a few left the potential's cell as it was.", "The energies of the metals with a U, and of O₂, F₂ and Cl₂, each have a shift that is fitted to measured formation enthalpies.", "A label such as F1 counts that element's sites, in the structure's order.", "The formation energy is relative to fcc Ag, Cu's fitted energy and F₂'s fitted energy.", "Its gap is called direct or indirect in the zone of the magnetic cell, which is twice as large as the crystal's primitive cell and folds its bands.", "r²SCAN+U can choose the wrong magnetic order, or give one to a crystal that really has none.", "Where Cu is beyond divalent, the gap and the moments can be false: r²SCAN with a U gave both to LaCuO₃, whose films are paramagnetic metals (Wang et al., arXiv:2504.07369, 2025).", "With a U, an order of the d orbitals can distort a crystal far more than it really does."], "caution": "Some of these results are doubtful; see the notes after them.", "values": {"formation_energy_eV_per_atom": -1.679, "energy_above_hull_meV_per_atom": 21, "band_gap_eV": 1.09, "gap_is_direct": false, "least_direct_gap_eV": 1.11, "density_g_per_cm3": 5.05, "volume_Å3_per_atom": 12.74, "magnetic_order": "antiferromagnetic", "kind_of_order_is_decided_in_this_method": true, "net_moment_μB_per_formula_unit": 0.0, "dimensions_of_bonding": 3, "is_polar": false, "nearest_neighbours_Å": {"Cu–F": 1.91, "Ag–F": 2.12}, "neighbours": {"Ag": "6 F (4 at 2.12 and 2 at 2.54 Å) [AgF₆ octahedron, uneven bonds]", "Cu": "6 F (2 at 1.91, 2 at 1.92 and 2 at 2.29 Å) [CuF₆ octahedron, uneven bonds, angles 82 to 96°]", "F1": "2 Cu at 1.92 Å (97° apart) and 1 Ag at 2.54 Å", "F2": "2 Cu at 1.91 and 2.29 Å and 1 Ag at 2.12 Å"}, "shortest_distances_of_other_pairs_Å": {"Cu–Cu": 2.88, "Ag–Cu": 3.68}, "lowest_mixture_of_other_formulas": [{"formula": "CuF2", "space_group": "P2_1/c", "share_of_atoms": 0.667, "formation_energy_eV_per_atom": -1.878, "structure_is_from": "the Materials Project"}, {"formula": "AgF2", "space_group": "Pbca", "share_of_atoms": 0.333, "formation_energy_eV_per_atom": -1.342, "structure_is_from": "the Materials Project"}], "energy_above_that_mixture_meV_per_atom": 21}, "structure": {"cell": {"a": 5.717, "b": 8.528, "c": 4.704, "beta": 90.84}, "sites": [["Ag", "2a", 0, 0, 0], ["Cu", "4h", 0, 0.3312, 0.5], ["F", "4i", 0.3774, 0, 0.7222], ["F", "8j", 0.1446, 0.1755, 0.2693]], "relaxed_in": "r²SCAN+U (U = 3 eV on Cu)", "before_relaxation": {"source": "a calculated one from the Alexandria database", "space_group": "P-31m", "cell": {"a": 5.293, "c": 4.902}, "sites": [["Ag", "1a", 0, 0, 0], ["Cu", "2d", "1/3", "2/3", 0.5], ["F", "6k", 0.3585, 0, 0.2837]]}}, "notes_on_the_results": {"notes": ["The crystal's relaxation began in space group P-31m with 9 atoms in the primitive cell, and didn't keep that symmetry.", "No other structure of this formula was found to lie lower.", "Occupations of the d shells' natural orbitals, out of 1 for each spin, with U = 3 eV on Cu: Cu, majority 1.00 × 2, 0.99 × 3 and minority 1.00 × 2, 0.99, 0.98, 0.22.", "The electrons with a U may settle in several states, and this is the lowest that a search found in this cell. The orbitals with a U have less symmetry than the starting structure, and the atoms were free to follow.", "The crystal has moments on Ag, which has no U, and in our tests on such compounds the gap in r²SCAN+U was typically a third of HSE06's."]}, "run_times": {"relaxation_and_ground_state": ["The learned potential PET-MAD, first guess at the structure, which DFT may not use (9 atoms): 10 s on 4 vCPUs (Intel Xeon).", "r²SCAN+U single point, 2 runs (9 atoms, spin-polarised): 47 s (7×7×7 k-mesh, light settings) and 60 s (96 k-points) on 4 vCPUs (AMD EPYC).", "r²SCAN+U search for the lowest filling of the orbitals, 3 runs (spin-polarised, light settings): from 7 s (18 atoms, 12 k-points) to 1.9 min (9 atoms, 3×3×3 k-mesh) on 4 vCPUs (Intel Xeon 6975P-C), summing to 3.4 min.", "r²SCAN+U single point, 23 runs: from 6 s (18 atoms, 24 k-points, spin-polarised, light settings) to 79 s (18 atoms, 192 k-points, spin-polarised) on 4 vCPUs, summing to 8.4 min.", "r²SCAN+U single point, 12 runs (18 atoms, spin-polarised, light settings): from 10 s (80 k-points) to 25 s (150 k-points) on 16 vCPUs (AMD EPYC), summing to 3.0 min.", "r²SCAN+U relaxation, 5 runs (spin-polarised): from 28 s (18 atoms, 36 k-points, 7 steps) to 57 s (9 atoms, 392 k-points, 10 steps) on 4 vCPUs, summing to 3.8 min.", "r²SCAN+U relaxation (18 atoms, 96 k-points, spin-polarised, 6 steps): 5 s on one H100 GPU.", "r²SCAN+U single point with band energies, 2 runs (18 atoms, 192 k-points, spin-polarised): 72 s (bands at 43 k-points) and 74 s (bands at 98 k-points) on 4 vCPUs (Intel Xeon).", "Together these used 2.1 vCPU-hours and 5 s of an H100."]}}